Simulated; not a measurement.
{"formula": "SrNbO2N", "space_group": "P4_2/mcm", "property": "refractive index and optical absorption", "method": {"name": "r²SCAN by independent particles, moved to HSE06's gap, without excitons, local fields, phonons or spin–orbit coupling", "program": "dft", "known_error": "In our tests on 54 crystals with direct gaps over 1.2 eV, it missed the refractive index measured below the gap by 3% on average, while Abbe numbers were about a quarter too high, and absorption near the edge was often only half the measured."}, "notes": ["The onsets share the error of HSE06's gap. In our tests on 150 semiconductors to which it gave 1 to 4 eV, HSE06 missed the measured gap by 0.3 eV on average, and was up to about 1 eV too narrow in ionic ones."], "caution": "Some of these results are doubtful; see the notes after them.", "structure": {"cell": {"a": 5.707, "c": 8.077}, "sites": [["Sr", "2b", 0, 0, 0.25], ["Sr", "2d", 0.5, 0.5, 0.25], ["Nb", "4f", 0, 0.5, 0], ["O", "4e", 0, 0.5, 0.25], ["O", "4i", 0.2211, 0.2211, 0], ["N", "4j", 0.2755, 0.2755, 0.5]], "relaxed_in": "r²SCAN", "starting_structure": "a calculated one from the Open Quantum Materials Database"}, "values": {"refractive_index_at_long_wavelengths": 2.76, "electronic_permittivity": 7.63, "refractive_index_at_589_nm": 3.27, "refractive_index_at_589_nm_by_polarisation": {"across c": 3.65, "along c": 2.35}, "birefringence_at_long_wavelengths": 0.409, "birefringence_at_589_nm": 1.3, "abbe_number": null, "onset_of_direct_absorption_at_1_per_μm_eV": 1.44, "onset_above_band_gap_eV": 0.09, "onset_of_direct_absorption_at_10_per_μm_eV": 2.23, "direct_absorption_at_589_nm_per_μm": 4.5, "efficiency_of_an_ideal_solar_cell_0.5_μm_thick_by_direct_absorption_percent": 30.5}, "ground_state": {"method": "r²SCAN", "program": "dft", "energy_above_hull_meV_per_atom": 71, "magnetic_order": "none"}, "notes_on_the_results": {"notes": ["Every transition is moved up by 0.77 eV, which makes the least direct gap 1.35 eV, as in HSE06. That is also its band gap.", "The transition across r²SCAN's least direct gap, at Γ, is weak: its Kane energy 2|p|²/m is 0.13 eV, as a mean over polarisations (0.00 across c and 0.38 along c). Several states lie at each end, and the Kane energy is summed over those at one end. The first transition at that point whose mean Kane energy is 1 eV or more lies 0.77 eV higher.", "Some polarisation reaches 1 per μm at 1.36 eV, and at 1.55 eV all of them do, a spread of 0.19 eV. By axis, it is first reached at 1.55 eV across c and 1.36 eV along c.", "Up to 8 eV, the mean ε₂, smoothed by 0.1 eV, has peaks of 6.6 at 2.7 eV and 7.8 at 5.2 eV.", "Light of 589 nm lies above the direct gap, so the index there is the real part of a complex one, which we haven't tested and which can change fast with the wavelength. The mean index rises by 0.3329 from 656 to 486 nm, for an Abbe number of 6.9, which doesn't count, since the crystal absorbs at or near those wavelengths.", "Sunlight (AM1.5G) offers 34.8 mA/cm² above the band gap of 1.35 eV, of which a film 500 nm thick on a mirror, with no reflection at its front, absorbs 31.6. With only the radiative loss of a perfect absorber with that gap, a film's efficiency would be 30.5%. That is as uncertain as the absorption near the edge.", "The shift exceeds the gap that it corrects, so the strength of the absorption near the edge is uncertain.", "The remaining notes are on the crystal's structure and ground state.", "The crystal lies 71 meV per atom above another structure of this formula, one from OQMD in space group Ima2.", "At its size, the gap in r²SCAN is typically 20 to 40% too narrow, by our tests, and can be under half the real one."]}, "run_times": {"this_property": ["HSE06 single point with band energies (20 atoms, 64 k-points, bands at 4 k-points): 32 s on 16 vCPUs (Intel Xeon).", "r²SCAN single point with independent-particle optics (20 atoms, 108 k-points, 178 bands, k·p interpolation between the k-points): 3.1 min on 4 vCPUs (Intel Xeon).", "r²SCAN single point with independent-particle optics (20 atoms, 108 k-points, 1 k-point for the optics, 66 empty bands): 40 s on 4 vCPUs (Intel Xeon).", "Together these used 24 vCPU-minutes."]}}